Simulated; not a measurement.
{"formula": "C4H7LiO6", "space_group": "P2_1/c", "property": "Bader charges", "method": {"name": "r²SCAN+rVV10, with Bader's analysis of the density", "program": "our DFT code", "known_error": "In our tests on over 100 crystals, our DFT code's and VASP's mean charges of an element differed by 0.01 e in the median, and by about 0.3 e at most, in perchlorates, where our DFT code's match a calculation with all the electrons."}, "notes": ["Sites are numbered by element in the order of the structure's list, and are given only where an element's atoms differ by 0.05 e or more.", "A Bader charge is not an oxidation state: in a salt it's usually smaller, and in an alloy it also counts how the atoms share the space.", "Our own script averages the atoms' charges, and gives any maximum of the density on a bond between two like atoms of a non-metal or metalloid to those atoms.", "The remaining notes are on the crystal's structure and ground state.", "The gap in r²SCAN+rVV10 is typically 20 to 30% too narrow, by our tests."], "structure": {"cell": {"a": 5.778, "b": 5.775, "c": 19.391, "beta": 106.16}, "sites": [["Li", "4e", 0.0101, 0.1004, 0.2258], ["H", "4e", 0.0166, 0.2498, 0.5907], ["H", "4e", 0.0252, 0.7443, 0.0322], ["H", "4e", 0.1356, 0.7447, 0.6683], ["H", "4e", 0.1458, 0.2423, 0.8538], ["H", "4e", 0.3966, 0.2461, 0.5045], ["H", "4e", 0.4142, 0.2491, 0.2731], ["H", "4e", 0.4247, 0.2263, 0.195], ["C", "4e", 0.1657, 0.7488, 0.4449], ["C", "4e", 0.1899, 0.7473, 0.0157], ["C", "4e", 0.3509, 0.7417, 0.4051], ["C", "4e", 0.4104, 0.7467, 0.0779], ["O", "4e", 0.0038, 0.2237, 0.8122], ["O", "4e", 0.2856, 0.729, 0.3389], ["O", "4e", 0.3114, 0.2374, 0.2237], ["O", "4e", 0.3809, 0.244, 0.4329], ["O", "4e", 0.382, 0.7514, 0.6392], ["O", "4e", 0.4206, 0.2483, 0.0609]], "relaxed_in": "r²SCAN+rVV10", "starting_structure": "a measured one from the Crystallography Open Database"}, "values": {"mean_charges_e": {"Li": 0.91, "H": 0.48, "C": 0.84, "O": -1.27}, "charges_of_unlike_sites_e": {"H1": 0.11, "H2": 0.08, "H3": 0.65, "H4": 0.63, "H5": 0.66, "H6": 0.63, "H7": 0.62, "C1": -0.04, "C2": -0.03, "C3": 1.69, "C4": 1.73, "O1": -1.33, "O2": -1.27, "O3": -1.28, "O4": -1.27, "O5": -1.25, "O6": -1.25}, "mean_basin_volumes_Å3": {"Li": 3.2, "H": 2.9, "C": 7.7, "O": 16.9}}, "ground_state": {"method": "r²SCAN+rVV10", "program": "our DFT code", "energy_above_hull_meV_per_atom": 116, "magnetic_order": "none"}, "run_times": {"this_property": ["Our DFT code, r²SCAN+rVV10 single point with Bader charges (72 atoms, 64 k-points): 38 s on 16 vCPUs (AMD EPYC)."]}}